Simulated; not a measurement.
{"formula": "RhTe", "space_group": "P6_3/mmc", "property": "dilute substitutional solute", "of": {"solute": "Al"}, "method": {"name": "r²SCAN supercell, relaxed in a fixed cell and corrected for its strain", "program": "dft", "known_error": "In pure non-magnetic metals, plain r²SCAN missed 22 measured heats of solution by 0.13 eV on average and up to 0.5, 32 changes of volume by 0.6 Å³ and up to 3.8, with transition metals' the worst, and 18 bindings with a vacancy by 0.07 eV and up to 0.2, and all three heats at saturation were 0.3 to 0.7 eV too high; no compound was checked."}, "notes": ["One atom of Al took the place of one of Te or Rh in a supercell of 48 atoms that repeats every 9.9 Å, and the atoms were relaxed in the fixed cell. Each of two unlike sites was calculated.", "The values leave out spin–orbit coupling.", "The remaining notes are on the crystal's structure and ground state.", "A real form can lie above another if it is made at high pressure or temperature. DFT can also misrank two forms, as r²SCAN puts rutile above anatase, and hcp Co above bcc."], "values": {"replaces": "Te", "heat_of_solution_from_its_element_eV": -1.48, "chemical_potential_of_the_replaced_atom_for_that_heat_from_its_element_eV": -0.73, "heat_of_solution_at_saturation_eV": 0.83, "change_of_volume_Å3_per_solute_atom": -8.3}, "structure": {"cell": {"a": 4.021, "c": 5.708}, "sites": [["Rh", "2a", 0, 0, 0], ["Te", "2c", "1/3", "2/3", 0.25]], "relaxed_in": "r²SCAN", "starting_structure": "a measured one from the Crystallography Open Database"}, "ground_state": {"method": "r²SCAN", "program": "dft", "energy_above_hull_meV_per_atom": 54, "magnetic_order": "none"}, "notes_on_the_results": {"notes": ["Its heat of solution on Te is −1.48 eV, counted from fcc Al (space group Fm-3m), so dissolving it gives off heat. By these energies the host lies above a mixture of other phases, and so can't grow in equilibrium. The conditions that those would set stand in for its growth, with a chemical potential, counted from the element at 0 K, of −0.73 eV for Te. The heat would be 0.27 eV on Rh. At saturation the heat on Te is 0.83 eV, with chemical potentials, counted from the elements at 0 K, of −2.31 eV for Al and −0.73 eV for Te, in equilibrium with solid Rh₃Te₂ from Alexandria, solid Rh₃Te₄ from the Materials Project and solid RhAl from the Materials Project. That heat depends on how stable solid Rh₃Te₂ really is, for which only a predicted structure was used. The higher the heat at saturation, the less dissolves. The host lies 35 meV per atom above its competing phases of other formulas, and is taken as level with them for the chemical potentials, which is a convention: setting them by the host and some of those phases could move a heat by many times that much.", "With the Al on Te, relaxing moves the nearest atoms: 6 Rh by 0.16 Å inwards. The Al stays on the site, and as nearest neighbours has 6 Rh at 2.56 Å. By the cell's stress and the host's bulk modulus, each atom of Al would shrink the crystal by 8.3 Å³, or 42% of a mean atom's volume. For the fixed cell's strain, 0.02 eV has been taken off its energy there. This state has no moments, and no run started with one on the solute.", "On Rh the Al would change the volume by +7.5 Å³, and has 2 Rh at 2.54 Å and 6 Te at 2.84 Å.", "No site between the atoms was calculated. Each cell was relaxed again after the Al had been pushed 0.3 Å off its place, so that no symmetry could hold it. That gained no more than 0.02 eV. A lower form may still have been missed. Zero-point motion and the entropy of vibrations are left out.", "The remaining notes are on the crystal's structure and ground state.", "The crystal lies 54 meV per atom above another structure of this formula, one built by analogy with a form of Rh₂SnTe, in space group P2_1/c."]}, "run_times": {"this_property": ["Choice of a supercell: 4 s on 16 vCPUs (AMD EPYC).", "r²SCAN single point, 9 runs: from 22 s (48 atoms, 3×3×3 k-mesh, spin-polarised) to 2.9 min (48 atoms, 175 k-points) on 16 vCPUs, summing to 8.9 min.", "r²SCAN relaxation in a fixed cell, 7 runs (48 atoms, 3×3×3 k-mesh): from 24 s (4 steps) to 2.5 min (5 steps) on 16 vCPUs, summing to 7.7 min.", "Together these used 4.4 vCPU-hours.", "Its runs, timed or not, include those on the perfect crystal, but not any shared ones behind its elements' energies and its competing phases."]}}